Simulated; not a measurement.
{"formula": "RbAg(SO4)2", "space_group": "C2/m", "property": "spin–orbit splittings at the band edges", "method": {"name": "r²SCAN with spin–orbit coupling", "program": "dft", "known_error": "In our tests on 11 semiconductors with no atom heavier than tellurium, r²SCAN's split-off energies were typically 5% under the measured ones (in Carrier and Wei, arXiv:cond-mat/0403409), while its gaps are usually too narrow, and its spin splittings have had only one test against measurement (Sakano et al., arXiv:1205.3005)."}, "notes": ["The bands, and so the gap, were made self-consistent with spin–orbit coupling, with no atom moved.", "The crystal has an inversion, which with time reversal keeps every level twofold, so no band's spins are split.", "Coordinates of k are in the reciprocal axes of the conventional cell.", "The remaining notes are on the crystal's structure and ground state.", "In our tests on oxides and fluorides of Cu or Ag that is beyond divalent, the gap in r²SCAN was typically 45 to 65% narrower than HSE06's, which may itself be too wide."], "structure": {"cell": {"a": 10.355, "b": 5.122, "c": 7.308, "beta": 117.08}, "sites": [["Rb", "2a", 0, 0, 0], ["Ag", "2d", 0, 0.5, 0.5], ["S", "4i", 0.1994, 0, 0.6598], ["O", "4i", 0.1672, 0, 0.4465], ["O", "4i", 0.3514, 0, 0.8081], ["O", "8j", 0.1313, 0.2367, 0.711]], "relaxed_in": "r²SCAN", "starting_structure": "a calculated one, made by putting other elements into a structure from the Materials Project or the Crystallography Open Database and relaxing it with the learned potential PET-OMat"}, "values": {"r²SCAN_gap_without_the_coupling_eV": 0.8, "r²SCAN_gap_with_the_coupling_eV": 0.81, "valence_top_at": "near k = (0.83, 0, −0.42)", "conduction_bottom_at": "near k = (0.02, 0.48, 0.02)", "valence_spin_splitting_meV": 0, "valence_spin_splitting_coefficient_α_eV_Å": 0, "conduction_spin_splitting_meV": 0, "conduction_spin_splitting_coefficient_α_eV_Å": 0}, "ground_state": {"method": "r²SCAN", "program": "dft", "energy_above_hull_meV_per_atom": 17, "magnetic_order": "none"}, "notes_on_the_results": {"notes": ["Without the coupling, neither edge is a threefold level that lies clear of the other bands, so no split-off energy is given."]}, "run_times": {"this_property": ["r²SCAN+SOC single point with band energies (12 atoms, 100 k-points, with a search for the band edges over many further k-points): 13 s on 16 vCPUs (Intel Xeon)."]}}